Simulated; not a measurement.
{"formula": "C6H16Cl2P2Sn", "space_group": "P-1", "property": "band gap under pressure", "method": {"name": "r²SCAN+rVV10, from cells of slightly less and more volume with the shape and atoms relaxed, at 0 K", "program": "dft", "known_error": "In our tests of r²SCAN on nine mostly stiff crystals without moments, the gap's dE/d ln V was on average 1.0 eV from the measured one and its dE/dP 7 meV per GPa, though a soft crystal's error per GPa can be many times that."}, "notes": ["Its molecules, chains or layers are only weakly bound to one another, so the modulus, and any slope per GPa, is rough.", "The slopes leave out spin–orbit coupling, which can change them.", "The remaining notes are on the crystal's structure and ground state.", "In a crystal of molecules, the gap in r²SCAN+rVV10 was typically 35 to 45% narrower than by G₀W₀ in our tests."], "caution": "Some of these results are doubtful; see the notes after them.", "values": {"gap_slope_with_pressure_meV_per_GPa": 12.9, "gap_slope_with_log_volume_eV": -0.16, "least_direct_gap_slope_with_log_volume_eV": -0.31, "hydrostatic_bulk_modulus_GPa": 12.3}, "structure": {"cell": {"a": 7.326, "b": 7.757, "c": 11.011, "alpha": 74.75, "beta": 80.12, "gamma": 76.86}, "sites": [["Sn", "2i", 0.0157, 0.0495, 0.278], ["C", "2i", 0.0234, 0.4561, 0.7158], ["C", "2i", 0.2597, 0.6389, 0.5083], ["C", "2i", 0.2932, 0.7684, 1.0001], ["C", "2i", 0.3662, 0.5463, 0.7609], ["C", "2i", 0.4311, 0.0558, 0.8082], ["C", "2i", 0.4672, 0.699, 0.7595], ["P", "2i", 0.1618, 0.6332, 0.6715], ["P", "2i", 0.3059, 0.872, 0.8316], ["H", "2i", 0.0023, 0.5831, 0.1811], ["H", "2i", 0.0992, 0.3395, 0.6775], ["H", "2i", 0.1109, 0.4907, 0.3234], ["H", "2i", 0.1461, 0.6949, 0.4487], ["H", "2i", 0.2007, 0.8632, 0.0523], ["H", "2i", 0.2351, 0.6449, 0.02], ["H", "2i", 0.3126, 0.4824, 0.8576], ["H", "2i", 0.3234, 0.5004, 0.4991], ["H", "2i", 0.3454, 0.1562, 0.8585], ["H", "2i", 0.3633, 0.7276, 0.4799], ["H", "2i", 0.4352, 0.7372, 0.0285], ["H", "2i", 0.4101, 0.352, 0.1876], ["H", "2i", 0.4618, 0.4393, 0.7206], ["H", "2i", 0.434, 0.9977, 0.1533], ["H", "2i", 0.4541, 0.116, 0.7069], ["H", "2i", 0.4831, 0.2331, 0.337], ["Cl", "2i", 0.1453, 0.2733, 0.0621], ["Cl", "2i", 0.2257, 0.0976, 0.5209]], "relaxed_in": "r²SCAN+rVV10", "starting_structure": "a measured one from the Crystallography Open Database"}, "ground_state": {"method": "r²SCAN+rVV10", "program": "dft", "energy_above_hull_meV_per_atom": 18, "band_gap_eV": 3.65, "band_gap_with_spin_orbit_eV": 3.62, "magnetic_order": "none"}, "notes_on_the_results": {"notes": ["With 2% less and more volume (steps of 0.02 in ln V), and the shape and atoms relaxed, the pressure changes by +0.27 and −0.22 GPa, which is a bulk modulus of 12.3 GPa. Each 1% of volume changes a by 0.25%, b by 0.32% and c by 0.35%, and the angles too.", "The r²SCAN+rVV10 gap changes by +4 meV when squeezed and by −2 meV when stretched, so dE/d ln V is −0.16 eV and dE/dP is 12.9 meV per GPa.", "The least direct gap changes by +8 meV when squeezed and by −5 meV when stretched, so its dE/d ln V is −0.31 eV and its dE/dP is 25.5 meV per GPa.", "A slope of under 1 eV in the volume is within the method's error, so even its sign is unsure."]}, "run_times": {"this_property": ["r²SCAN+rVV10 relaxation in a fixed cell, 11 runs (54 atoms, 75 k-points): from 12 s (1 step) to 1.9 min (6 steps) on 16 vCPUs, summing to 8.0 min.", "r²SCAN+rVV10 single point with band energies, 3 runs (54 atoms, 18 k-points, bands at 40 k-points): 9 to 11 s each on 16 vCPUs (AMD EPYC), summing to 30 s.", "Together these used 2.3 vCPU-hours."]}}